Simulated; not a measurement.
{"property": "binding of a point defect to a dislocation", "host": "CdTe", "host_structure": "zinc-blende", "dislocation": "30° Shockley partial", "burgers_vector": "1/6⟨112⟩, 2.68 Å long", "line": "⟨110⟩", "glide_plane": "{111}", "core": "Cd core", "form": "glide set, unreconstructed", "defect": "Cu in place of Cd", "series": ["Substitutes for Cd, and its vacancy, at the 30° Shockley partial (Cd core) in CdTe, by defect", "Cu in place of Cd at the dislocations of CdTe, by dislocation"], "definition": "The defect's energy in the perfect crystal less that at its best place found at the core, each over the same cell without it, so that a positive value means attraction. The defect is defined by the atoms added and removed, and may take any shape. The main value has the Fermi level at the middle of each method's own gap, and on each side the charge that HSE06 makes stable there, among those found. The cores' own bands keep their filling.", "cell": "A periodic cell of 576 atoms, 18.5 Å long along the line, has two straight dislocations of opposite sign, joined by a ribbon of intrinsic stacking fault. Each lies 22 Å from the nearest other, and the cell was strained to cancel its mean stress, except along the line. The two cores are chemically unlike, and can carry opposite charges, which shifts each one's electrostatic potential. One dislocation takes the defect.", "method": "Plane-wave PAW DFT in our DFT code, at 0 K, with no vibrations or spin–orbit coupling. Every run has a cutoff of 330 eV (the middle of its fade, and below the program's default for many elements), with our DFT code's larger frozen core for Cd and Te, and Gaussian smearing of 0.01 eV. r²SCAN relaxed the structures, at its own lattice. The values in HSE06 and a dielectric-dependent r²SCAN hybrid (13.3% exact exchange, which is 1/ε∞ in r²SCAN) are single points on those. Each supercell's energy follows our DFT code's search for lower electronic states, magnetic ones included. The exceptions are these runs, which lacked the memory for it, and began from r²SCAN's moments, or had no spin where it had none: HSE06 in the perfect crystal, at the charge +1. Of those, each open shell was also run with its total moment 2 μB higher, and where possible lower, and takes the lowest energy. The reference is a perfect supercell of 576 atoms with the same length along the line. Forces are under 0.02 eV/Å, at the k-point (¼, ¼, ¼). Charged cells have Kumagai and Oba's correction, with r²SCAN's static permittivity (a mean of 10.7), and the two cells are aligned by the potential at the atoms farthest from the cores. A charge counts only where our own test finds its carriers bound to the defect, and not spread through the cell or along a core. A carrier that only a hybrid's own relaxation would trap is missed.", "search": "At the core the learned potential PET-MAD made 56 relaxations, from unlike sites and from random leaps. At each charge of the main search another learned potential relaxed 35 starts. DFT relaxed 8 structures: the lowest of those and some sites picked for their strain or bonding, and at other charges its own lowest. The perfect crystal was searched likewise, with 7 in DFT.", "known_errors": "This kind of calculation missed its small check against measurements. In Si, r²SCAN binds neutral O 44% and neutral B 90% more strongly than measured, and neutral Au 53% more weakly, though measurements average over sites. A weaker check of sites, mostly against images of nitride alloys, passed with 9 of 10: in eight cases in GaN, AlN and diamond (four from one experiment) r²SCAN puts the solute on the observed side of the core, as its size alone would, and in GaN it picks the dislocation that gathers more Al, but not the one that gathers more Mg. Binding energies in other hosts, and the charge levels, are unchecked. In 15 repeats, a cell with 1.8 times the atoms changed r²SCAN's binding by 0.025 eV (3%) on average, and by up to 0.08 eV (20%) for a charged dopant in GaAs. In 5, a longer line changed it by 0.016 eV (1%) on average. In 29 random cases, two searches from different seeds, one twice as wide and neither with exchanges of atoms, gave main values within 0.05 eV in 25. For a vacancy and an interstitial in SiC they differed by 0.6 and 0.7 eV (19 and 66%). In 6 cases the energy at some charge differed by over 0.1 eV, so the other charges and the levels are less sure. On 67 bindings in 14 semiconductors, r²SCAN in VASP differed by 0.024 eV (2%) on average, and at most by 0.18 eV (43%), for Cu in InP. That leaves out five in which VASP ended in another spin state, and those in which it gave no value. In 58 tests of r²SCAN, PBEsol and RPBE on small cells, these settings gave forces within 0.5% of those at 600 eV with the default cores.", "doubts": ["A charged defect's binding here includes the electrostatic potential of a charged line, which depends on the distance to the other core, and in a real crystal on its screening."], "charge": {"at_the_core": -1, "in_the_perfect_crystal": -1}, "binding_energy_eV": {"r²SCAN": 0.63, "HSE06": 0.69, "dielectric-dependent r²SCAN hybrid": 0.7}, "agreement": "All find attraction. They span 0.07 eV, or 10% of their mean size.", "by_charge": {"+3": {"r²SCAN at the core": "not calculated", "r²SCAN in the perfect crystal": "leaves holes in a band"}, "+1": {"r²SCAN at the core": "leaves holes in a band", "r²SCAN in the perfect crystal": "4 Te at 2.60–2.62 Å, 2.0 μB"}, "0": {"r²SCAN at the core": "leaves holes in a band", "r²SCAN in the perfect crystal": "4 Te at 2.61 Å, 1.0 μB"}, "−1": {"r²SCAN at the core": "3 Te at 2.51–2.52 Å, 0.0 μB", "r²SCAN in the perfect crystal": "4 Te at 2.61 Å, 0.0 μB", "binding_eV": {"r²SCAN": 0.63, "HSE06": 0.69}}}, "charge_levels": {"about": "Transitions between the charges that count, in eV above the perfect crystal's valence edge, so with no shallow, hydrogen-like ones. HSE06 has only the charges that r²SCAN makes stable, or nearly so, in or near its gap, at the core or in the crystal. The core's are given only within the window in which the clean core stays neutral, as judged by the clean array's bands and by opening or forming a bond to trap two carriers, with like trials of one.", "r²SCAN": {"crystal's_gap": 1.17, "in_the_perfect_crystal": {"0/−1": 0.21}, "window": [0.36, 1.12], "at_the_core": "none found", "binding_eV_with_the_Fermi_level_at_the_window's_ends": [0.63, 0.63]}, "HSE06": {"crystal's_gap": 1.52, "in_the_perfect_crystal": {"0/−1": 0.22}, "window": [0.38, 1.46], "at_the_core": "none found", "binding_eV_with_the_Fermi_level_at_the_window's_ends": [0.69, 0.69]}}, "by_place": {"about": "r²SCAN's binding at each unlike place that it relaxed, with the charge −1 there and in the perfect crystal.", "columns": ["x from the core's middle (Å)", "y", "the clean site's volume (% over the crystal's)", "nearest atoms", "binding (eV)"], "rows": [[0.0, 0.2, 15.4, "3 Te at 2.51–2.52 Å", 0.63], [-1.3, 3.8, -2.0, "4 Te at 2.57–2.62 Å", 0.36], [-3.7, -0.1, -1.3, "4 Te at 2.58–2.65 Å", 0.34], [-11.4, -11.5, 0.0, "4 Te at 2.61 Å", 0.01, "between the dislocations"]]}, "structures_in_r²SCAN": {"about": "Of the main states. Atoms are given in Å from the guest, with z along the line, and at the core y normal to {111}. The crystal's nearest neighbours are 2.84 Å apart. A Löwdin charge depends on its basis, and suits only a comparison of the two places.", "clean_core": {"period_ang": 4.64, "in_9.27_ang_of_line": {"rings_of_3_4_5_or_7_atoms": {}, "atoms_without_their_four_usual_neighbours": {"Cd bonded to 3 Te": 2}}, "shortest_and_longest_bonds_ang": {"Cd–Te": [2.75, 2.91]}, "least_and_greatest_bond_angle_deg": [93, 125]}, "at_the_core": {"ang_from_the_core's_middle": 0.2, "side": "level with its middle", "clean_site's_Voronoi_volume_percent_over_the_crystal's": 15.4, "clean_site's_neighbours": {"Te": 3}, "electron's_potential_energy_at_the_clean_site_over_the_far_atoms'_eV": -0.72, "nearest_atoms": "3 Te at 2.51–2.52 Å", "ang_off_its_site": 0.03, "host_atoms_that_moved_over_0.3_bonds": 0, "Lowdin_charge_e": 0.53, "moment_added_to_the_cell_muB": 0.0, "charge_correction_eV": 0.06, "atoms": ["Cu 0.00 0.00 0.00", "Te 0.03 2.51 0.06", "Te -2.12 -1.18 0.66", "Te 2.11 -1.19 -0.68", "Cd 3.62 -0.29 1.56", "Cd -3.63 -0.28 -1.59", "Cd -1.33 3.59 -2.15", "Cd 2.62 3.56 -0.23", "Cd -1.32 3.58 2.29", "Cd 0.01 -0.04 -4.54", "Cd -0.01 -0.04 4.55", "Cd -2.04 -4.02 0.89", "Cd 2.08 -4.03 -0.96", "Cd -3.70 -0.29 2.83", "Cd 3.69 -0.30 -2.86", "Te 2.37 -1.29 3.98", "Te -2.37 -1.29 -3.99", "Te -3.93 2.52 -2.00", "Te 3.94 2.51 2.05"]}, "in_the_perfect_crystal": {"nearest_atoms": "4 Te at 2.61 Å", "ang_off_its_site": 0.0, "host_atoms_that_moved_over_0.3_bonds": 0, "Lowdin_charge_e": 0.6, "moment_added_to_the_cell_muB": 0.0, "charge_correction_eV": 0.06, "atoms": ["Cu 0.00 0.00 0.00", "Te -2.46 -0.87 0.00", "Te 1.22 -0.86 -2.13", "Te 1.22 -0.86 2.13", "Te 0.00 2.61 0.00", "Cd 1.33 -3.67 -2.30", "Cd 1.33 -3.67 2.30", "Cd -3.94 -0.03 2.23", "Cd 3.90 -0.02 2.30", "Cd -2.66 -3.67 0.00", "Cd -1.29 3.72 2.23", "Cd -3.94 -0.02 -2.24", "Cd 3.90 -0.02 -2.30", "Cd -1.29 3.72 -2.24", "Cd 2.58 3.73 0.00", "Cd 0.04 -0.03 -4.54", "Cd 0.04 -0.03 4.54"]}}, "run_times": ["r²SCAN relaxation of the host alone in the dipole's cell, with a search for lower electronic states, in our DFT code (576 atoms): 81 s on one H200.", "a search of a defect's sites and shapes, with the learned potential PET-MAD, 2 runs (576 atoms): 155 to 248 s each on 16 vCPUs (AMD EPYC).", "r²SCAN relaxation of the defect in the dipole's cell, with a search for lower electronic states, in our DFT code, 8 runs (576 atoms): 91 to 650 s each on one H100.", "relaxations with a learned potential, and not DFT, 4 runs (576 atoms): 3 to 5 s each on one shared H100.", "HSE06 single point of the defect in the dipole's cell, with a search for lower electronic states, in our DFT code, 2 runs (576 atoms): 193 to 202 s each on one H100.", "HSE06 single point of the host alone in the dipole's cell, with a search for lower electronic states, in our DFT code (576 atoms): 143 s on one H200.", "r²SCAN relaxation of carriers that the clean core traps, in the dipole's cell, with a search for lower electronic states, in our DFT code, 2 runs (576 atoms): 77 to 381 s each on one H200.", "r²SCAN relaxation of carriers that the clean core traps, in the dipole's cell, with a search for lower electronic states, in our DFT code, 4 runs (576 atoms): 81 to 231 s each on one H100.", "dielectric-dependent r²SCAN hybrid single point of the defect in the dipole's cell, with a search for lower electronic states, in our DFT code (576 atoms): 271 s on one H100.", "dielectric-dependent r²SCAN hybrid single point of the host alone in the dipole's cell, with a search for lower electronic states, in our DFT code (576 atoms): 204 s on one H200.", "r²SCAN relaxation of the host alone in the perfect supercell, with a search for lower electronic states, in our DFT code (576 atoms): 61 s on one H100.", "r²SCAN relaxation of the defect in the perfect supercell, with a search for lower electronic states, in our DFT code, 7 runs (576 atoms): 89 to 397 s each on one H100.", "a search with a learned potential, with no result, 3 runs: 0 s each on 4 vCPUs.", "relaxations with the learned potential PET-MAD, and not DFT, 3 runs (576 atoms): 318 to 508 s each on 16 vCPUs (Intel Xeon).", "HSE06 single point of the defect in the perfect supercell, with a search for lower electronic states, in our DFT code, which lacked memory, which ended unfinished: 6,160 s on 32 vCPUs (Intel Xeon).", "HSE06 single point of the defect in the perfect supercell, with no search for lower electronic states, in our DFT code (576 atoms): 334 s on one H100.", "HSE06 single point of the defect in the perfect supercell, at another total spin and with no search for lower electronic states, in our DFT code, 2 runs (576 atoms): 56 to 394 s each on one H100.", "HSE06 single point of the host alone in the perfect supercell, with a search for lower electronic states, in our DFT code (576 atoms): 135 s on one H200.", "HSE06 single point of the defect in the perfect supercell, with a search for lower electronic states, in our DFT code, 2 runs (576 atoms): 213 to 404 s each on one H100.", "dielectric-dependent r²SCAN hybrid single point of the defect in the perfect supercell, with a search for lower electronic states, in our DFT code (576 atoms): 264 s on one H100.", "dielectric-dependent r²SCAN hybrid single point of the host alone in the perfect supercell, with a search for lower electronic states, in our DFT code (576 atoms): 201 s on one H200."]}